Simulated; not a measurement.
{"formula": "Y2Ga3Al2", "space_group": "Cmcm", "property": "relaxed structure and formation energy", "method": {"name": "r²SCAN", "program": "dft", "known_error": "On alloys and other crystals with few anions or none in our tests, it missed measured formation enthalpies by 0.05 eV per atom and volumes by 1.5% on average. Its competing phases and elements may have used any of our builds. Put on one zero, their energies agreed within 0.13 meV per atom in nine of ten, but about one magnetic run in fifty ended in another state."}, "notes": ["A learned potential took the relaxation's first steps, and DFT finished it. No distortion of lower symmetry was looked for, except any that an order of spins or orbitals brings, so the crystal may be unstable against one.", "The hull is built from a list of measured and predicted phases of these elements, in the same method. Most of those were relaxed by a learned potential and then loosely by DFT, which in a few left the potential's cell as it was.", "In our tests the cohesive energies of 22 transition metals missed by 0.4 eV per atom on average, and a compound carries its elements' errors in proportion.", "The states at the Fermi level are averaged over about 0.1 eV.", "A label such as Y1 counts that element's sites, in the structure's order.", "The formation energy is relative to hcp Y (ferromagnetic in r²SCAN, unlike the real metal; the moments lower that metal by about 40 meV per Y atom), α-Ga and fcc Al.", "Our list of phases has no other structure of this formula, so none was compared."], "structure": {"cell": {"a": 4.271, "b": 18.228, "c": 7.204}, "sites": [["Y", "4c", 0, 0.0528, 0.25], ["Y", "4c", 0, 0.8468, 0.25], ["Ga", "4c", 0, 0.2254, 0.25], ["Ga", "8f", 0, 0.441, 0.0748], ["Al", "8f", 0, 0.3128, 0.5587]], "relaxed_in": "r²SCAN", "before_relaxation": {"source": "a calculated one from the Alexandria database", "space_group": "Cmcm", "cell": {"a": 4.208, "b": 18.859, "c": 7.209}, "sites": [["Y", "4c", 0, 0.0553, 0.25], ["Y", "4c", 0, 0.8456, 0.25], ["Ga", "4c", 0, 0.2275, 0.25], ["Ga", "8f", 0, 0.443, 0.0769], ["Al", "8f", 0, 0.3214, 0.5657]]}}, "values": {"formation_energy_eV_per_atom": -0.557, "energy_above_hull_meV_per_atom": 74, "cohesive_energy_eV_per_atom": 3.98, "band_gap_eV": 0.0, "states_at_fermi_level_per_eV_per_atom": 0.54, "unenhanced_sommerfeld_coefficient_mJ_per_K2_per_mol_of_atoms": 1.27, "density_g_per_cm3": 5.22, "volume_Å3_per_atom": 20.03, "magnetic_order": "none", "dimensions_of_bonding": 3, "is_polar": false, "nearest_neighbours_Å": {"Ga–Ga": 2.41, "Ga–Al": 2.53, "Y–Ga": 3.02}, "neighbours": {"Y1": "9 Ga (1 at 3.15, 4 at 3.17 and 4 at 3.21 Å) and 4 Al at 3.53 Å", "Y2": "6 Ga (4 at 3.02 and 2 at 3.07 Å) and 6 Al (4 at 3.14 and 2 at 3.22 Å)", "Ga1": "6 Al (4 at 2.64 and 2 at 2.74 Å) and 3 Y (2 at 3.07 and 1 at 3.15 Å)", "Ga2": "2 Ga at 2.41 and 2.52 Å, 1 Al at 2.53 Å and 6 Y (2 at 3.02, 2 at 3.17 and 2 at 3.21 Å)", "Al": "4 Ga (1 at 2.53, 2 at 2.64 and 1 at 2.74 Å), 1 Al at 2.76 Å and 5 Y (2 at 3.14, 1 at 3.22 and 2 at 3.53 Å) [2 more Al at 3.24 Å]"}, "shortest_distances_of_other_pairs_Å": {"Y–Y": 3.76}, "lowest_mixture_of_other_formulas": [{"formula": "YGa2", "space_group": "P6/mmm", "share_of_atoms": 0.643, "formation_energy_eV_per_atom": -0.773, "structure_is_from": "the Materials Project"}, {"formula": "YAl3", "space_group": "P6_3/mmc", "share_of_atoms": 0.286, "formation_energy_eV_per_atom": -0.468, "structure_is_from": "the Materials Project"}, {"formula": "Al", "share_of_atoms": 0.071}], "energy_above_that_mixture_meV_per_atom": 74}, "notes_on_the_results": {"notes": ["No lower state came from starting with parallel or opposed spins."]}, "run_times": {"relaxation_and_ground_state": ["The learned potential PET-MAD, first guess at the structure, which DFT may not use (14 atoms): 14 s on 4 vCPUs (AMD EPYC).", "r²SCAN single point, 5 runs (14 atoms): from 10 s (120 k-points, light settings) to 36 s (120 k-points, spin-polarised, light settings) on 4 vCPUs (AMD EPYC), summing to 1.9 min.", "r²SCAN single point, 5 runs: from 11 s (14 atoms, 360 k-points) to 27 s (28 atoms, 60 k-points, spin-polarised, light settings) on 16 vCPUs (AMD EPYC), summing to 1.8 min.", "r²SCAN relaxation, 2 runs (14 atoms, 7 steps): 17 s (162 k-points) and 22 s (360 k-points) on 16 vCPUs (AMD EPYC).", "r²SCAN single point with band energies (14 atoms, 162 k-points, bands at 166 k-points): 16 s on 16 vCPUs (AMD EPYC).", "Together these used 52 vCPU-minutes."]}}